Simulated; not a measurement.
{"material": "amorphous Si₅₄P₃₀Ti₁₆ oxide", "nominal_atomic_percent": {"O": 68.25, "P": 9.52, "Si": 17.14, "Ti": 5.08}, "how_its_cells_were_made": "The learned potential PET-MAD-S 1.6 cooled 6 melts of about 101 atoms (starting temperature 3700 to 4500 K) at 82 to 98 K/ps, with its pressure corrected to DFT's, to 45% of their starting temperature, and then to 300 K in a few ps. VASP, in r²SCAN+rVV10 without spin, then relaxed each glass's atoms and volume at 0 K. Springs kept the hot anions from pairing. So fast a quench leaves more disorder than a real glass has, and the composition may really crystallise or unmix.", "cell": "Number 5 of 6. One cell's values scatter about the glass's.", "atoms_in_the_cell": {"O": 69, "P": 10, "Si": 17, "Ti": 5}, "structure": {"method": "A learned potential's quench, last relaxed in r²SCAN+rVV10 by our DFT code.", "cubic_cell_side_angstrom": 11.525, "positions_angstrom": {"O": [[9.04, 0.85, 11.45], [6.63, 10.22, 10.35], [6.9, 2.19, 11.27], [2.72, 10.76, 4.52], [1.72, 0.13, 0.01], [8.0, 1.93, 1.87], [10.45, 10.87, 8.01], [0.66, 10.22, 1.91], [2.38, 6.16, 4.23], [0.11, 2.88, 4.67], [10.52, 7.9, 6.93], [4.35, 1.77, 5.92], [5.46, 0.26, 7.73], [2.35, 1.9, 9.71], [6.57, 7.72, 10.11], [7.73, 4.06, 7.47], [9.24, 3.29, 11.2], [9.23, 1.74, 7.94], [9.33, 6.9, 2.78], [9.06, 7.64, 0.34], [7.36, 8.99, 3.98], [11.05, 1.01, 1.23], [0.92, 6.32, 7.8], [4.26, 11.29, 1.65], [11.24, 8.64, 9.63], [3.87, 6.76, 6.7], [5.17, 10.12, 4.1], [9.57, 1.74, 3.81], [7.33, 4.66, 0.83], [6.77, 10.27, 6.0], [4.39, 1.87, 3.27], [0.42, 1.59, 7.87], [3.99, 7.2, 9.2], [3.47, 2.0, 0.67], [3.16, 5.03, 8.46], [1.52, 8.3, 3.2], [2.7, 3.45, 4.32], [8.35, 9.0, 8.92], [0.48, 4.79, 2.82], [1.34, 7.98, 5.71], [7.26, 0.02, 3.84], [0.85, 3.93, 9.02], [1.68, 4.16, 6.5], [10.57, 5.7, 0.98], [7.06, 1.82, 6.39], [4.19, 0.11, 10.51], [6.81, 11.5, 0.92], [11.36, 3.36, 0.84], [9.62, 4.0, 2.52], [5.0, 5.91, 0.23], [5.96, 9.18, 8.22], [1.95, 0.93, 2.47], [10.57, 0.88, 5.86], [5.48, 4.77, 2.61], [9.44, 3.13, 5.82], [11.49, 5.8, 5.39], [7.0, 4.33, 9.87], [5.46, 2.9, 8.14], [3.55, 8.34, 4.53], [5.56, 5.56, 8.14], [11.25, 7.99, 1.61], [10.71, 9.26, 3.79], [5.2, 3.91, 5.0], [6.67, 6.99, 1.95], [11.24, 1.86, 10.26], [6.97, 5.97, 4.46], [7.48, 3.48, 3.87], [4.23, 9.85, 6.39], [4.57, 8.93, 0.13]], "P": [[7.69, 1.12, 0.58], [9.95, 7.13, 1.36], [10.4, 2.17, 5.05], [0.16, 9.03, 2.74], [3.82, 9.88, 4.88], [6.97, 9.07, 9.45], [4.11, 6.19, 8.01], [2.15, 7.61, 4.47], [10.97, 4.43, 1.83], [6.73, 10.33, 4.43]], "Si": [[7.69, 3.66, 11.14], [3.53, 1.17, 2.1], [0.19, 6.96, 6.48], [6.27, 4.56, 4.02], [1.6, 4.87, 7.93], [0.92, 0.24, 1.42], [10.56, 0.83, 7.54], [5.55, 1.72, 7.02], [6.4, 4.2, 8.4], [5.6, 10.31, 7.14], [10.38, 2.06, 0.07], [8.33, 2.66, 6.95], [8.63, 2.81, 3.03], [2.93, 1.06, 10.96], [6.1, 5.57, 1.36], [4.09, 2.75, 4.63], [0.86, 2.33, 9.24]], "Ti": [[5.16, 10.69, 0.18], [7.64, 7.28, 3.41], [10.24, 9.04, 8.42], [4.89, 7.43, 10.77], [1.24, 4.51, 4.74]]}}, "density": {"method": "The volume that VASP's r²SCAN+rVV10 gave after the learned potential's quench.", "known_error": "It was 4% from the measured density (root mean square) in 45 oxide glasses and dense films.", "g_per_cm3": 2.31}, "thermal_conductivity": {"method": "Calculated by the harmonic theory of Allen and Feldman, in r²SCAN+rVV10 without spin, by our plane-wave PAW DFT code. That relaxed the cell's atoms again at its volume, to 0.003 eV/Å, and found its force constants by perturbation theory, at 500 eV and Γ. They were interpolated to 4×4×4 wavevectors, with the long-ranged forces of the Born charges. A mode's diffusivity sums its couplings to the others by the heat flux, and we gave that sum's delta function a Gaussian's standard deviation of 1.5 meV, which is four spacings of the lower half of the modes. The modes have Bose–Einstein statistics, and the structure is frozen at every temperature. Anharmonicity, the long free paths of sound waves, any electrons' heat and a film's interfaces are left out.", "known_error": "It usually reads low, and it failed its check on films. For about 55 bulk oxide glasses at room temperature, it gave a median 0.8 of the measured value, and 0.65 to 1.1 for eight in ten. About a quarter of those were measured as diffusivities, which we multiplied by our own heat capacities. For 19 oxide and nitride films the median was 0.8 too, but that range was 0.5 to 1.6, and it predicted the changes between one laboratory's films no better than assuming none. In–Zn and In–Ga–Zn oxides read 0.45 to 0.75, and no oxide of Hf or Zr could be checked. Other temperatures are nearly unchecked, and the cold values can be much lower still, as Si₃N₄'s was at 100 K.", "at_300_k_w_per_m_k": 0.644, "along_x_y_and_z_at_300_k_w_per_m_k": [0.641, 0.66, 0.632], "by_temperature_w_per_m_k": {"100 K": 0.343, "150 K": 0.458, "200 K": 0.538, "250 K": 0.598, "300 K": 0.644, "400 K": 0.711, "500 K": 0.755, "600 K": 0.784}}, "dielectric_response": {"method": "Perturbation theory in r²SCAN+rVV10 by our DFT code, on a shifted 2×2×2 mesh, with the ions' part from the harmonic modes at Γ. One soft mode can dominate that part in a cell.", "known_error": "These weren't themselves checked against measurements. In 356 oxide cells both constants were a median 2% above those of a method in VASP, whose static constant erred by about 25% against measured oxides. That one was 1.6 to 1.8 times too high for five of nine films with much La or Zr, and only 0.4 to 0.6 of the four highest measured constants, those of Nb₂O₅, SrTa₂O₆, LaLuO₃ and a bismuth borate.", "electronic_dielectric_constant": 2.36, "static_dielectric_constant": 4.51, "mean_born_charges_e": {"O": -1.63, "P": 3.63, "Si": 3.35, "Ti": 3.89}}, "run_times": ["r²SCAN+rVV10 relaxation, perturbation theory with a field and Allen–Feldman sums in our DFT code (101 atoms): 518 s on 16 vCPUs (AMD EPYC)."]}